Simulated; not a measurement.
{"formula": "NiPd2Pt", "space_group": "P4/mmm", "property": "electric field gradients and quadrupole couplings", "method": {"name": "r²SCAN", "program": "dft", "known_error": "In our tests on 74 crystals, none a known magnet or with a U, 83 quadrupole couplings lay typically 10% from the measured ones, but small ones can be far off, and in four salts with nearly degenerate d orbitals Fe's Mössbauer splittings were mostly 1.6 to 3 times too large."}, "notes": ["Spin–orbit coupling is left out, which can move the gradients at and beside Pt. In our tests it moved some heavy elements' by next to nothing, and Bi's in Bi₂Se₃ by over half.", "The gradients are those of the magnetic state, whose order, uneven filling of the orbitals or slight distortion can give a site a gradient or an asymmetry that the structure's symmetry forbids.", "The remaining notes are on the crystal's structure and ground state.", "r²SCAN can give a metal moments that are too large, or that the real one lacks, and can choose the wrong order."], "caution": "Some of these results are doubtful; see the notes after them.", "values": {"sites": null}, "structure": {"cell": {"a": 2.744, "c": 7.448}, "sites": [["Ni", "1a", 0, 0, 0], ["Pd", "2h", 0.5, 0.5, 0.2271], ["Pt", "1b", 0, 0, 0.5]], "relaxed_in": "r²SCAN", "starting_structure": "a calculated one from the Alexandria database"}, "ground_state": {"method": "r²SCAN", "program": "dft", "energy_above_hull_meV_per_atom": 42, "magnetic_order": "ferromagnetic"}, "notes_on_the_results": {"notes": ["The gradients are for atoms at rest. Vzz is the tensor's principal value of largest size, in 10²¹ V/m², and η its asymmetry. None is given as a value, since a gradient at Pt didn't settle.", "The gradient at Pt didn't settle, since its Vzz of about −0.14 changes by 0.07 on a coarser mesh of k-points.", "Vzz at other sites: Ni +1.99, Pd +0.81.", "At another element's site that isn't called unsure, a coarser mesh of k-points may change the gradient by up to a quarter, or by 0.04 × 10²¹ V/m² where it is small.", "The remaining notes are on the crystal's structure and ground state.", "The crystal lies 42 meV per atom above another structure of this formula, one built by analogy with a form of CoPd₂Pt, in space group P4mm."]}, "run_times": {"this_property": ["r²SCAN single point with electric field gradients, 2 runs (4 atoms, spin-polarised, 800 eV cutoff): 85 s (7,056 k-points) and 4.0 min (17,640 k-points) on 16 vCPUs (Intel Xeon)."]}}